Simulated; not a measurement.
{"formula": "BaNiIn4", "space_group": "Pmma", "property": "plasma frequency and Fermi velocity", "method": {"name": "r²SCAN", "program": "The DFT code and BoltzTraP2 26.3.1", "known_error": "In our tests on 28 metals, its plasma frequencies missed the measured ones by 13% in the median and were mostly too high, most of all in the magnets Fe and FeSn, at 1.7 and 2.6 times the measured."}, "notes": ["BoltzTraP2 interpolated the bands from 325 irreducible k-points. The sums over the Fermi surface are at 300 K, without spin–orbit coupling. The plasma frequency is Drude's, unscreened. All electrons are taken to have one mean free path λ, which isn't calculated. Correlations that make electrons heavier are left out."], "values": {"plasma_frequency_eV": 3.73, "rms_fermi_velocity_1e5_m_per_s": 6.24, "resistivity_times_mean_free_path_1e-16_ohm_m2": 23.4, "lowest_plasma_frequency_eV": 3.44, "highest_plasma_frequency_eV": 3.97, "resistivity_times_mean_free_path_along_best_axis_1e-16_ohm_m2": 21.7, "resistivity_times_mean_free_path_along_worst_axis_1e-16_ohm_m2": 26.5}, "structure": {"cell": {"a": 8.546, "b": 4.331, "c": 8.285}, "sites": [["Ba", "2e", 0.25, 0, 0.4069], ["Ni", "2e", 0.25, 0, 0.8368], ["In", "2a", 0, 0, 0], ["In", "2f", 0.25, 0.5, 0.0627], ["In", "4j", 0.0725, 0.5, 0.7238]], "relaxed_in": "r²SCAN", "starting_structure": "a calculated one from the Alexandria database"}, "ground_state": {"method": "r²SCAN", "program": "dft", "energy_above_hull_meV_per_atom": 66, "magnetic_order": "none"}, "notes_on_the_results": {"notes": ["The plasma frequency is 3.97 eV along b, 3.75 along a and 3.44 along c, with a root mean square of 3.73. On their own k-mesh, these sums have 0.35 states per eV and atom at the Fermi level.", "The resistivity times λ is 21.7 × 10⁻¹⁶ Ω m² along b, 22.5 along a and 26.5 along c, with a harmonic mean of 23.4."]}, "run_times": {"this_property": ["r²SCAN single point with band energies, 5 runs (12 atoms, 160 k-points): from 7 s (bands at 60 k-points) to 67 s (bands at 320 k-points) on 16 vCPUs, summing to 3.2 min.", "BoltzTraP2, band interpolation and Boltzmann transport, 3 runs (12 atoms, 8 bands): from 4 s (60 irreducible k-points) to 6 s (325 irreducible k-points) on 4 vCPUs (Intel Xeon), summing to 16 s.", "Together these used 53 vCPU-minutes."]}}